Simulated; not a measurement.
{"formula": "Zr2Zn", "space_group": "I4/mcm", "property": "optical response and colour of a metal", "method": {"name": "r²SCAN", "program": "dft", "known_error": "In our tests on 21 metals, its reflectance near 633 nm missed the measured one by 4 percentage points in the median, but by 19 to 28 in copper, TiN and AuAl₂, and in an earlier test by 38 in VN."}, "notes": ["The spectrum is that of independent particles, without local fields or spin–orbit coupling. The free electrons' damping isn't calculated, but taken as 0.1 eV. The transitions between bands are smeared by 0.1 eV, and their lifetimes, which would smooth peaks and dips, are left out.", "A reflectance is a flat surface's at normal incidence, and the colour is that of its mirror reflection in daylight. They and ε are means over polarisations. The film is free-standing and has that mean ε, and the sunlight is AM1.5G. The sphere is far smaller than the wavelength, and a value for a range is a mean over photon energy.", "The lowest plasmon is taken as the first energy at which ε₁ rises through zero with an ε₂ under 2, or under 5 if that zero is sharp. The strongest peak of energy loss can lie far higher. Over 8 eV ε₁ often grazes zero, so the plasmon can be many eV wide, and another zero could have counted. Its energy hasn't been tested against measurement."], "structure": {"cell": {"a": 7.018, "c": 4.868}, "sites": [["Zr", "8h", 0.1523, 0.6523, 0], ["Zn", "4a", 0, 0, 0.25]], "relaxed_in": "r²SCAN", "starting_structure": "a calculated one from the Alexandria database"}, "values": {"unscreened_plasma_energy_of_free_electrons_eV": 2.92, "least_unscreened_plasma_energy_over_polarisations_eV": 2.79, "polarisation_of_plasmon_and_onset": "along c", "lowest_plasmon_eV": 16.16, "interband_onset_eV": null, "reflectance_percent": {"450 nm": 58, "550 nm": 60, "633 nm": 62, "650 nm": 63}, "permittivity_at_633_nm": {"ε1": -7.5, "ε2": 23}, "interband_ε2": {"0.5 eV": 96, "0.75 eV": 53, "1 eV": 54, "1.25 eV": 46, "1.5 eV": 33, "2 eV": 22, "3 eV": 13, "5 eV": 7.1}, "plasmonic_quality_−ε1/ε2_at_633_nm": 0.33, "colour_CIELAB": {"L*": 82, "a*": -1, "b*": 2, "C*": 2}, "sunlight_absorbed_by_an_opaque_piece_percent": 37, "daylight_through_a_10_nm_film_percent": 20, "width_of_hyperbolic_range_eV": 0.0, "absorption_of_a_small_sphere_in_water_um2_per_um3": {"400 to 700 nm": 15, "700 to 1350 nm": 3.8}, "mean_interband_ε2_from_800_to_2500_nm": 54}, "ground_state": {"method": "r²SCAN", "program": "dft", "energy_above_hull_meV_per_atom": 5, "magnetic_order": "none"}, "notes_on_the_results": {"notes": ["The free electrons' plasma energy is 2.92 eV (2.8 across c and 3.2 along c). The plasmon is given for light polarised along c, where the crystal conducts best. That polarisation's ε₁ first rises through zero at 0.23 eV, but with an ε₂ of 209 that is too damped to count as a plasmon. The lowest zero that is sharp, or has little loss, is the plasmon at 16.16 eV.", "For light polarised along c, the ε₂ of the transitions between bands is already over 1 at 0.3 eV, the lowest energy that is looked at, so no onset is given. A clear window, in which it stays under 1 just above the plasmon, is looked for only where the plasmon lies under 5 eV.", "At 633 nm, depending on the polarisation, it reflects 61% across c and 66% along c, a contrast of 5 points.", "The absorption of a small sphere of it in water has no strong, clear peak between 0.5 and 5 eV, but rises to 72 μm² per μm³ by 5 eV. The sphere's plasmon needs ε₁ near −3.5 and a small ε₂.", "From 6.46 eV to 7.52 eV, ε₁ is negative for one polarisation and positive for another, and that is the widest of several such stretches. But to count as hyperbolic it has to be larger in size than ε₂ in both, and no such range is 0.05 eV wide. Within that stretch it comes nearest at 6.76 eV, where ε is 1.3 + 4.6i across c and −1.4 + 2.5i along c."]}, "run_times": {"this_property": ["r²SCAN single point with independent-particle optics (6 atoms, 500 k-points, 250-point k-mesh for the optics, 92 bands, k·p interpolation between the k-points): 52 s on 4 vCPUs (AMD EPYC)."]}}